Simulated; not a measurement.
{"formula": "NaCeIn2Cl6", "space_group": "C2/m", "property": "magnetic ground state among collinear orders", "method": {"name": "r²SCAN+U (U = 1 eV on Ce)", "program": "dft", "known_error": "On oxides and halides of Ce and uranium we have tested it on only two measured magnets, which are too few to give its error."}, "notes": ["The moments are spins alone, and a site's is that within a sphere whose radius is about 0.4 of its atom's shortest bond.", "The electrons with a U may settle in several states, and this is the lowest that a search found in this cell. The moment on Ce is the spin alone, without the orbital moment, which opposes the spin and is usually larger.", "In our tests on UO₂, CeO₂ and CeF₃, the gap in r²SCAN+U was about 1 to 3 eV too narrow (against the measured gaps in Chen and Kaltsoyannis, J. Phys. Chem. C 126, 11426, 2022; Lukens et al., Chemical Science, 2023; and Itoh et al., Journal of Luminescence, 2009)."], "caution": "Some of these results are doubtful; see the notes after them.", "values": {"magnetic_order": "ferromagnetic", "kind_of_order_is_decided_in_this_method": false, "net_moment_μB_per_formula_unit": 1.0, "magnetisation_T": 0.038, "site_moments_μB": {"Ce": 0.99}, "list_of_orders": [{"order": "spins opposed in none of the Ce–Ce pairs at 7.48 Å, all at 7.51 Å and none at 7.56 Å", "energy_meV_per_magnetic_atom": -0.1}, {"order": "spins opposed in none of the Ce–Ce pairs at 7.48 Å, all at 7.51 Å and all at 7.56 Å", "energy_meV_per_magnetic_atom": -0.1}, {"order": "spins opposed in all of the Ce–Ce pairs at 7.48 Å, half at 7.51 Å and half at 7.56 Å", "energy_meV_per_magnetic_atom": 0.0}, {"order": "parallel spins", "energy_meV_per_magnetic_atom": 0}]}, "structure": {"cell": {"a": 13.017, "b": 7.476, "c": 7.759, "beta": 126.06}, "sites": [["Na", "2a", 0, 0, 0], ["Ce", "2d", 0, 0.5, 0.5], ["In", "4i", 0.2563, 0, 0.7897], ["Cl", "4i", 0.2509, 0, 0.355], ["Cl", "8j", 0.0646, 0.2488, 0.8117]], "relaxed_in": "r²SCAN+U (U = 1 eV on Ce)", "starting_structure": "a calculated one from the Alexandria database"}, "ground_state": {"method": "r²SCAN+U", "program": "dft", "energy_above_hull_meV_per_atom": 37}, "notes_on_the_results": {"notes": ["By their coarse meshes of k-points, the list's energies can be several meV off.", "The magnetic order is undecided, since the lowest states are too close to rank with confidence. One of them has opposed spins and no net moment, and the values are for another. The spins lie 7.5 Å or more apart and hardly couple, so they would be paramagnetic at all but the lowest temperatures.", "This is the lowest state found from six collinear starts. The list's distances and energies, per Ce, are from rougher runs with fewer k-points, on the structure relaxed from parallel spins. With the full k-points, and relaxed only where that promised a gain, the best other state lies within 0.1 meV per Ce of it. The list leaves out further states, from 0.0 up."]}}